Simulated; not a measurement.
{"formula": "Y2MnO4(AsO4)", "space_group": "I-4m2", "property": "phonon spectrum", "method": {"name": "harmonic phonons by finite displacements in r²SCAN+U", "program": "The DFT code for the forces and phonopy 4.13 for the dynamical matrices, with our own scripts for the force constants, their interpolation and the sums", "known_error": "In our tests of r²SCAN on magnetic insulators, mostly with a U, the highest optical frequency at Γ, without any longitudinal shift, was typically 1% from the measured one and at worst 35% (17 crystals), and the entropy, which lacks the spins' part, up to 22% too low (4). Those tests had phonopy's usual interpolation, and not this one, which hasn't been tested against measurement. It's least sure for the softest sound waves, which it can make too stiff or too soft, and so for the displacements, above all in layers, chains or molecules."}, "notes": ["The force constants are from frozen waves at 6 distinct wavevectors, on a superlattice that is at least 11 Å across.", "Its magnetic state has less symmetry than its space group, as has any distortion that comes with it, which can split modes, and where it makes two kinds of one named point, the softer is listed.", "The LO–TO splitting is from Born charges and ε∞ found by perturbation theory with PBEsol+U, on the crystal as relaxed in PBEsol+U, with a U of 3.9 eV on Mn, so the longitudinal modes and the highest frequency are less sure than the rest.", "The optical frequencies at Γ are without the shift of the longitudinal modes.", "The sums over the modes are given whether or not the crystal survives to each temperature, and leave out anharmonicity, thermal expansion and the spins' part.", "An instability between the calculated wavevectors could be missed, as could a weak one to a uniform strain.", "The Debye temperature is that of a Debye spectrum with the same mean frequency, and can lie far from the usual one, which rests on the sound waves.", "Wavevectors q are in the reciprocal axes of the conventional cell.", "The remaining notes are on the crystal's structure and ground state.", "In our tests on oxides, the gap in r²SCAN with a U missed measured ones by 0.5 eV on average, and was about as often too wide as too narrow.", "r²SCAN+U can choose the wrong magnetic order, or give one to a crystal that really has none."], "values": {"has_imaginary_modes": false, "highest_frequency_cm-1": 933, "optical_frequencies_at_gamma_cm-1": [86, 126, 126, 160, 172, 172, 192, 203, 203, 229, 248, 252, 252, 264, 296, 296, 306, 306, 330, 394, 405, 408, 408, 478, 478, 771, 771, 806, 816, 816, 863, 865, 882], "highest_longitudinal_frequency_at_gamma_cm-1": 924, "frequencies_at_zone_boundary_cm-1": {"q = (0, 0, 1)": [62, 62, 123, 125, 149, 149, 178, 182, 182, 185, 185, 186, 250, 268, 268, 268, 270, 270, 276, 276, 312, 312, 409, 409, 416, 432, 442, 480, 768, 768, 826, 826, 862, 871, 880, 902], "q = (1/2, 0, 1/2)": [88, 109, 126, 128, 135, 136, 160, 165, 196, 211, 217, 217, 241, 246, 252, 262, 278, 278, 282, 303, 326, 336, 377, 397, 413, 432, 454, 509, 773, 787, 811, 817, 839, 864, 875, 927], "q = (1/2, 1/2, 0)": [102, 104, 132, 134, 155, 160, 162, 168, 170, 176, 194, 197, 240, 244, 245, 259, 260, 270, 291, 292, 330, 346, 369, 416, 431, 438, 450, 482, 776, 795, 823, 859, 863, 863, 877, 878]}, "dispersion_cm-1": {"(ζ, 0, 0)": {"ζ = 0": [0, 0, 0, 86, 126, 127, 160, 171, 173, 192, 203, 229, 242, 248, 251, 252, 264, 296, 298, 306, 330, 341, 394, 405, 408, 419, 478, 478, 771, 806, 813, 816, 863, 865, 882, 887], "ζ = 1/2*": [45, 82, 130, 131, 141, 152, 154, 167, 180, 184, 199, 204, 243, 245, 250, 254, 268, 270, 292, 306, 312, 338, 396, 412, 419, 425, 461, 483, 771, 792, 822, 836, 861, 866, 876, 893], "ζ = 1": [62, 62, 123, 125, 149, 149, 178, 182, 182, 185, 185, 186, 250, 268, 268, 268, 270, 270, 276, 276, 312, 312, 409, 409, 416, 432, 442, 480, 768, 768, 826, 826, 862, 871, 880, 902]}, "(ζ, ζ, 0)": {"ζ = 0": [0, 0, 0, 86, 126, 127, 160, 171, 173, 192, 203, 229, 242, 248, 251, 252, 264, 296, 298, 306, 330, 341, 394, 405, 408, 419, 478, 478, 771, 806, 813, 816, 863, 865, 882, 887], "ζ = 1/4*": [60, 70, 94, 111, 134, 147, 148, 177, 180, 186, 194, 223, 242, 242, 247, 252, 266, 287, 288, 316, 317, 342, 383, 410, 420, 425, 469, 480, 773, 799, 821, 831, 863, 866, 877, 887], "ζ = 1/2": [102, 104, 132, 134, 155, 160, 162, 168, 170, 176, 194, 197, 240, 244, 245, 259, 260, 270, 291, 292, 330, 346, 369, 416, 431, 438, 450, 482, 776, 795, 823, 859, 863, 863, 877, 878]}, "(0, 0, ζ)": {"ζ = 0": [0, 0, 0, 86, 126, 126, 162, 171, 171, 192, 203, 203, 229, 251, 251, 262, 296, 296, 306, 306, 330, 351, 394, 408, 408, 428, 478, 496, 771, 771, 816, 816, 847, 865, 882, 924], "ζ = 1/2*": [91, 91, 108, 108, 118, 143, 143, 182, 202, 202, 221, 221, 231, 242, 266, 266, 272, 292, 292, 308, 323, 323, 392, 395, 395, 432, 456, 514, 773, 773, 819, 819, 826, 867, 876, 933], "ζ = 1": [62, 62, 123, 125, 149, 149, 178, 182, 182, 185, 185, 186, 250, 268, 268, 268, 270, 270, 276, 276, 312, 312, 409, 409, 416, 432, 442, 480, 768, 768, 826, 826, 862, 871, 880, 902]}}, "density_of_states": {"bin_width_cm-1": 50, "percent_of_modes": [0, 3, 13, 12, 10, 15, 7, 3, 8, 4, 1, 0, 0, 0, 0, 6, 7, 8, 2]}, "mean_frequency_cm-1": 387, "mean_frequency_by_element_cm-1": {"Y": 188, "Mn": 378, "As": 339, "O": 443}, "debye_temperature_of_the_mean_frequency_K": 742, "widest_gap_cm-1": 254, "branch_groups": [{"branches": 28, "range_cm-1": [0, 514], "kinetic_energy_percent": {"O": 62, "Y": 21}}, {"branches": 8, "range_cm-1": [768, 933], "kinetic_energy_percent": {"O": 84}}], "zero_point_energy_meV_per_atom": 71.9, "vibrational_free_energy_meV_per_atom": {"50 K": 72, "100 K": 70, "200 K": 62, "298 K": 45, "600 K": -39, "1000 K": -206}, "vibrational_entropy_J_per_K_mol_atoms": {"50 K": 1.0, "100 K": 4.5, "200 K": 12.5, "298 K": 19.2, "600 K": 33.7, "1000 K": 45.7}, "isochoric_heat_capacity_J_per_K_mol_atoms": {"50 K": 2.5, "100 K": 8.1, "200 K": 15.0, "298 K": 18.5, "600 K": 22.7, "1000 K": 24.1}, "isochoric_specific_heat_at_298_K_J_per_g_K": 0.509, "mean_on_site_force_constant_N_per_m": {"Y": 219, "Mn": 693, "As": 800, "O": 252}, "rms_displacement_along_one_axis_at_298_K_Å": {"Y": 0.067, "Mn": 0.065, "As": 0.063, "O": 0.093}, "rms_displacement_along_one_axis_at_0_K_Å": {"Y": 0.035, "Mn": 0.037, "As": 0.034, "O": 0.06}, "rms_displacement_by_axis_at_298_K_Å": {"Y": {"c": 0.059, "perpendicular to c": 0.071}, "Mn": {"c": 0.055, "perpendicular to c": 0.07}, "As": {"c": 0.053, "perpendicular to c": 0.068}, "O": {"c": 0.078, "perpendicular to c": 0.099}}}, "structure": {"cell": {"a": 7.086, "c": 6.256}, "sites": [["Y", "2a", 0, 0, 0], ["Y", "2c", 0, 0.5, 0.25], ["Mn", "2b", 0, 0, 0.5], ["As", "2d", 0, 0.5, 0.75], ["O", "8i", 0.1812, 0, 0.6748], ["O", "8i", 0.3189, 0, 0.0749]], "relaxed_in": "r²SCAN+U (U = 1.7 eV on Mn)", "starting_structure": "a calculated one, made by putting other elements into a structure from the Materials Project or the Crystallography Open Database and relaxing it with the learned potential PET-OMat"}, "ground_state": {"method": "r²SCAN+U", "program": "dft", "energy_above_hull_meV_per_atom": 67, "magnetic_order": "antiferromagnetic"}, "notes_on_the_results": {"notes": ["For the interpolation, each force constant, apart from the dipoles' part, which is summed by Ewald's method, is shared among its pair's periodic images, with weights that fall as the seventh power of their distance, and the shares are then adjusted to meet Born and Huang's conditions of rotational invariance and zero stress. That leaves the modes at the superlattice's own wavevectors as they were calculated.", "The zone's boundary is listed only where a wave doubles the cell. The softest mode there has 47% of its kinetic energy on Y, 23% on O, 16% on As and 13% on Mn, and moves the atoms mostly perpendicular to c.", "The forces are those of its calculated antiferromagnetic order at 0 K.", "The dispersion's lines are in the reciprocal axes of the conventional cell, and run from Γ up to the wave that doubles the primitive cell. A point with * is interpolated, which is least sure for the lowest branches, and can make a real mode imaginary, or an imaginary one real. At ζ = 0 the longitudinal modes have their shift for that direction. The moments make some equivalent directions unlike. Each line is only one of those, and its indices don't say which."]}, "run_times": {"this_property": ["r²SCAN+U single point, 183 runs (spin-polarised): from 24 s (24 atoms, 96 k-points) to 95 s (48 atoms, 48 k-points) on 16 vCPUs (AMD EPYC), summing to 3.1 h.", "PBEsol+U single point, 4 runs (24 atoms, spin-polarised): from 16 s (18 k-points, light settings) to 26 s (30 k-points) on 4 vCPUs (AMD EPYC), summing to 83 s.", "PBEsol+U single point (24 atoms, 128 k-points, spin-polarised): 21 s on 16 vCPUs (AMD EPYC).", "PBEsol+U search for the lowest filling of the orbitals, 2 runs (24 atoms, 9 k-points, spin-polarised, light settings): 8 to 17 s each on 4 vCPUs (AMD EPYC).", "PBEsol+U relaxation (24 atoms, 30 k-points, spin-polarised, 6 steps): 20 s on 16 vCPUs (AMD EPYC).", "PBEsol+U single point with band energies, 3 runs (24 atoms, 128 k-points, spin-polarised): from 25 s (bands at 15 k-points) to 47 s (bands at 78 k-points) on 16 vCPUs (AMD EPYC), summing to 99 s.", "PBEsol+U DFPT permittivity and Born charges with their ground state (24 atoms, 48 k-points, further k-points of its own for the field's response, spin-polarised): 93 s on 16 vCPUs (AMD EPYC).", "phonopy, phonon spectrum and thermal properties from given force constants (12 atoms): 7 s on 4 vCPUs (AMD EPYC).", "phonopy, phonon spectrum and thermal properties from given force constants (12 atoms): 50 s on 1 vCPU (Intel Xeon).", "phonopy, phonon density of states from given force constants (12 atoms): 22 s on 1 vCPU (Intel Xeon).", "phonopy, phonon dispersion from given force constants (12 atoms): 1 s on 1 vCPU (Intel Xeon).", "Together these used 52 vCPU-hours."]}}